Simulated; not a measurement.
{"formula": "LaNiRhIn", "space_group": "Pmma", "property": "orbital make-up of the electronic states", "method": {"name": "r²SCAN, with Löwdin's projections of the states", "program": "our DFT code", "known_error": "In our tests on 61 crystals, our DFT code and VASP agreed within 0.05 eV on a centre and 1 point on a share nine times in ten, but another choice of orbitals often changes a share by 10 to 60% of itself, and typically moves a centre by 0.1 eV, or by 0.3 for an early metal's d and 0.7 for a metal's p."}, "notes": ["Our DFT code projects the states on free atoms' orbitals, made orthogonal by Löwdin's method, and our own script averages over energy, so counts and shares are approximate.", "A shell's centre is the mean energy of the middle 80% of its filled states, over all its element's atoms, and its marks are the means around their 10% and 90% points. Its count includes its share of the bonds, so a formally empty shell has one too.", "Energies are from the Fermi level, and states are counted down to −12 eV, or −17 for La 5d, In 5s and In 5p. A shell may have gaps between its marks, so its centre is a mean and needn't be a level. Weight in a distant band can pull a mark far out, and the centre too.", "Densities of states are of both spins, and are converged to about 5%, except beside narrow peaks and in dips. Those at the Fermi level are averaged over about 0.1 eV, so beside a steep edge they take in its tail.", "The rest of the states lies in shells that aren't named, such as most elements' outer s, or in no orbital, as between the atoms. Most metals' empty p shells aren't projected on, so their neighbours' counts and shares take in part of that weight.", "The d shell of La is wide enough to take in part of the neighbours' states, so its weight in the filled states and at the Fermi level can be too high.", "The f shell of La is empty in the free atom, so its count is mixed in from other states, and its weight in the filled states and at the Fermi level depends much on the projection.", "These states are calculated without spin–orbit coupling, which would split In 5p."], "structure": {"cell": {"a": 5.508, "b": 4.145, "c": 7.124}, "sites": [["La", "2e", 0.25, 0, 0.2589], ["Ni", "2e", 0.25, 0, 0.8747], ["Rh", "2b", 0, 0.5, 0], ["In", "2f", 0.25, 0.5, 0.6534]], "relaxed_in": "r²SCAN", "starting_structure": "a calculated one, made by putting other elements into a structure from the Materials Project or the Crystallography Open Database and relaxing it with the learned potential PET-OMat"}, "values": {"filled_shells": {"La 5d": {"electrons_per_atom": 2.2, "centre_eV": -2.54, "lower_mark_eV": -5.3, "upper_mark_eV": -0.6}, "La 4f": {"electrons_per_atom": 0.2, "centre_eV": -1.7, "lower_mark_eV": -3.6, "upper_mark_eV": -0.3}, "Ni 3d": {"electrons_per_atom": 8.8, "centre_eV": -1.73, "lower_mark_eV": -3.1, "upper_mark_eV": -0.8}, "Rh 4d": {"electrons_per_atom": 8.4, "centre_eV": -2.36, "lower_mark_eV": -4.0, "upper_mark_eV": -0.7}, "In 5s": {"electrons_per_atom": 1.2, "centre_eV": -5.84, "lower_mark_eV": -7.2, "upper_mark_eV": -2.3}, "In 5p": {"electrons_per_atom": 2.1, "centre_eV": -2.36, "lower_mark_eV": -6.4, "upper_mark_eV": -0.5}}, "states_at_the_fermi_level_per_eV_per_atom": 0.67, "mean_states_per_eV_per_atom_in_ranges_from_the_fermi_level": {"−1.5 to 0 eV": 1.31, "−0.3 to 0 eV": 0.63, "0 to 0.3 eV": 0.61, "0 to 1.5 eV": 0.54}, "shares_at_the_fermi_level_percent": {"Rh 4d": 26, "Ni 3d": 21, "La 5d": 19, "In 5p": 17, "La 4f": 3, "In 5s": 2, "the rest": 11}, "states_at_the_fermi_level_per_eV_per_atom_of_its_element": {"La 5d": 0.5, "La 4f": 0.079, "Ni 3d": 0.57, "Rh 4d": 0.7, "In 5s": 0.065, "In 5p": 0.45}}, "ground_state": {"method": "r²SCAN", "program": "our DFT code", "energy_above_hull_meV_per_atom": 32, "magnetic_order": "none"}, "notes_on_the_results": {"notes": ["Within 1.5 eV of the Fermi level the density of states, per eV and atom and averaged over about 0.1 eV, is highest (2.13) at −1.20 eV. Within 1.5 eV of the Fermi level it is lowest (0.45) at +1.25 eV."]}, "run_times": {"this_property": ["Our DFT code, r²SCAN single point with density of states (8 atoms, 315 k-points, 1,728-point k-mesh for the density of states): 24 s on 16 vCPUs (AMD EPYC)."]}}